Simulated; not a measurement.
{"formula": "PrOs2", "space_group": "Fd-3m", "property": "electric field gradients and quadrupole couplings", "method": {"name": "r²SCAN", "program": "our DFT code", "known_error": "These runs use's own PAW data, which differ from the ground state's."}, "notes": ["The gradients are for atoms at rest. Vzz is the tensor's principal value of largest size. A coupling is the size of eQVzz/h, for the isotope's tabulated quadrupole moment Q (Stone, IAEA, INDC(NDS)-0833, 2021).", "Spin–orbit coupling is left out, which can move the gradients at and beside Os. In our tests it moved some heavy elements' by next to nothing, and Bi's in Bi₂Se₃ by over half.", "We haven't compared a gradient at Os with measurement, so the known error doesn't cover it.", "In our tests on five metals of lanthanides with 4f in the core, each relaxed in both codes, our DFT code's and VASP's gradients at atoms other than the lanthanide and Pt differed by up to a quarter, and small ones and their asymmetries by more.", "Any hyperfine field from the 4f moments of Pr is left out.", "The remaining notes are on the crystal's structure and ground state.", "A real form can lie above another if it is made at high pressure or temperature. DFT can also misrank two forms, as r²SCAN puts rutile above anatase, and hcp Co above bcc.", "Pr is calculated as trivalent, with its 4f electrons held in the core, so their moment and levels are left out. Its PAW file is pslibrary's, regenerated with an added f projector that was set by agreement with VASP.", "The ground state's values with spin–orbit coupling are our DFT code's without it, plus the changes that VASP finds in r²SCAN, since our DFT code can't add it with our PAW files that hold 4f electrons in the core."], "caution": "The crystal's structure or ground state is in some doubt; see the notes after the results.", "structure": {"origin_choice": 2, "cell": {"a": 7.698}, "sites": [["Pr", "8a", 0.125, 0.125, 0.125], ["Os", "16d", 0.5, 0.5, 0.5]], "relaxed_in": "r²SCAN", "starting_structure": "a measured one from the Crystallography Open Database"}, "values": {"sites": {"Pr": {"Vzz_1e21_V_per_m2": 0.0}, "Os": {"Vzz_1e21_V_per_m2": -23.3, "asymmetry": 0.0, "Vzz_axis": "along ⟨111⟩", "isotope": "189Os", "quadrupole_coupling_size_MHz": 485, "highest_NQR_line_MHz": 242}}}, "ground_state": {"method": "r²SCAN", "program": "our DFT code", "energy_above_hull_meV_per_atom": 41, "magnetic_order_without_4f_moments": "none"}, "notes_on_the_results": {"notes": ["Among the atoms of Os, Vzz lies along 4 different directions.", "By Löwdin's projections in our DFT code, Os's d orbitals hold 6.96 electrons, and dxy + dx²−y² − (dxz + dyz)/2 − dz² is +0.25, with z along the axis of Vzz. These counts move charge from anions to cations, so they compare only between sites with like neighbours, and to about 0.03 electron. A positive imbalance makes Vzz more positive, but uneven p orbitals, which aren't counted, often outweigh it.", "The remaining notes are on the crystal's structure and ground state.", "Another structure of this formula, one from the Materials Project in space group P6_3/mmc, lies 32 meV per atom below the crystal."]}, "run_times": {"this_property": ["Our DFT code, r²SCAN single point with electric field gradients (6 atoms, 15×15×15 k-mesh): 18 s on 4 vCPUs (Intel Xeon).", "Our DFT code, r²SCAN single point with electric field gradients on a coarser k-mesh as a check (6 atoms, 12×12×12 k-mesh): 29 s on 4 vCPUs (Intel Xeon).", "Our DFT code, r²SCAN single point (6 atoms, 9×9×9 k-mesh): 7 s on 4 vCPUs (AMD EPYC).", "Together these used 3.6 vCPU-minutes."]}}